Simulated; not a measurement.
{"formula": "K3TlF4", "space_group": "Amm2", "property": "orbital make-up of the electronic states", "method": {"name": "r²SCAN, with Löwdin's projections of the states", "program": "our DFT code", "known_error": "In our tests on 61 crystals, our DFT code and VASP agreed within 0.05 eV on a centre and 1 point on a share nine times in ten, but another choice of orbitals often changes a share by 10 to 60% of itself, and typically moves a centre by 0.1 eV, or by 0.3 for an early metal's d and 0.7 for a metal's p."}, "notes": ["Our DFT code projects the states on free atoms' orbitals, made orthogonal by Löwdin's method, and our own script averages over energy, so counts and shares are approximate.", "A shell's centre is the mean energy of the middle 80% of its filled states, over all its element's atoms, and its marks are the means around their 10% and 90% points. Its count includes its share of the bonds, so a formally empty shell has one too.", "What a shell has below the lowest energy that is counted, as in the 2s bands of N, O and F, is left out, so its count can be short.", "Energies are from the valence-band top, and states are counted down to −12 eV, or −17 for K 3p and Tl 6s. A shell may have gaps between its marks, so its centre is a mean and needn't be a level. Weight in a distant band can pull a mark far out, and the centre too.", "The shares of the highest filled and the lowest empty state are means over any states that are degenerate with them. Those within 0.3 eV can differ, since a flatter band nearby can outweigh that state.", "The rest of the states lies in shells that aren't named, such as most elements' outer s, or in no orbital, as between the atoms. Most metals' empty p shells aren't projected on, so their neighbours' counts and shares take in part of that weight.", "These states are calculated without spin–orbit coupling, which would split Tl 6p.", "The remaining notes are on the crystal's structure and ground state.", "Without spin–orbit coupling, the gap in r²SCAN of a halide of Tl or Pb is typically about 10% too narrow.", "With spin–orbit coupling a gap in r²SCAN is usually too narrow, so it needn't be nearer the real one than the gap without."], "structure": {"cell": {"a": 5.379, "b": 7.663, "c": 7.616}, "sites": [["K", "2a", 0, 0, 0], ["K", "4e", 0.5, 0.2477, 0.247], ["Tl", "2a", 0, 0, 0.5114], ["F", "2b", 0.5, 0, 0.4943], ["F", "2b", 0.5, 0, 0.9939], ["F", "4d", 0, 0.228, 0.2675]], "relaxed_in": "r²SCAN", "starting_structure": "a calculated one from the Open Quantum Materials Database"}, "values": {"filled_shells": {"K 3p": {"electrons_per_atom": 6.0, "centre_eV": -12.5, "lower_mark_eV": -12.7, "upper_mark_eV": -12.4}, "Tl 6s": {"electrons_per_atom": 1.8, "centre_eV": -3.39, "lower_mark_eV": -5.6, "upper_mark_eV": -0.7}, "Tl 6p": {"electrons_per_atom": 0.5, "centre_eV": -3.37, "lower_mark_eV": -4.0, "upper_mark_eV": -1.6}, "F 2p": {"electrons_per_atom": 5.7, "centre_eV": -3.12, "lower_mark_eV": -3.7, "upper_mark_eV": -2.7}}, "shares_within_0.3_eV_of_the_valence_band_top_percent": {"F 2p": 50, "Tl 6s": 46, "Tl 6p": 3, "the rest": 1}, "shares_within_0.3_eV_of_the_conduction_band_bottom_percent": {"Tl 6p": 64, "F 2p": 6, "Tl 6s": 1, "the rest": 29}, "shares_of_the_highest_filled_state_percent": {"F 2p": 51, "Tl 6s": 47, "Tl 6p": 2}, "shares_of_the_lowest_empty_state_percent": {"Tl 6p": 58, "F 2p": 6, "the rest": 36}}, "ground_state": {"method": "r²SCAN", "program": "our DFT code", "energy_above_hull_meV_per_atom": 17, "magnetic_order": "none"}, "notes_on_the_results": {"notes": ["The highest energy at which K 3p holds most of the states is −12.32 eV, and the next band begins 2.15 eV above that.", "The remaining notes are on the crystal's structure and ground state.", "The crystal's relaxation began in space group Pm with 8 atoms in the primitive cell, and ended within 0.03 Å of the higher symmetry of space group Amm2."]}, "run_times": {"this_property": ["Our DFT code, r²SCAN single point with density of states (8 atoms, 5×5×5 k-mesh, 1,100-point k-mesh for the density of states): 32 s on 16 vCPUs (Intel Xeon)."]}}